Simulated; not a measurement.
{"formula": "La3MnGa5O14", "space_group": "P321", "property": "piezoelectric response", "method": {"name": "r²SCAN+U (U = 1.7 eV on Mn), from the Berry phases and stresses of strained cells, the Born charges and the vibrations at Γ, at 0 K, with those charges from Berry phases, and with the electronic permittivity in HSE06, in its magnetic order", "program": "dft", "known_error": "In our tests of r²SCAN on three crystals like wurtzite, d₃₃ was 2 to 20% from the measured one, and a soft crystal's coefficients, or those whose electrons' and atoms' parts largely cancel, can be much further off; none of those tests was on a magnet."}, "notes": ["Perturbation theory here doesn't take r²SCAN with spin, so the electronic permittivity, on which k² and g rest in part, is HSE06's. In our tests HSE06's electronic permittivity was 5% below the measured one in MnO, and 7 to 25% below PBEsol+U's in four oxides.", "The coefficients are the independent ones of one domain, in Voigt's notation, with x along a and y in the plane of a and b. e is for a held strain, and d for a free crystal. Both change sign in the inverted crystal.", "The remaining notes are on the crystal's structure and ground state.", "In our tests on oxides, the gap in r²SCAN with a U missed measured ones by 0.5 eV on average, and was about as often too wide as too narrow.", "r²SCAN+U can choose the wrong magnetic order, or give one to a crystal that really has none."], "caution": "Some of these results are doubtful; see the notes after them.", "structure": {"cell": {"a": 8.22, "c": 5.08}, "sites": [["La", "3e", 0.4203, 0, 0], ["Mn", "1a", 0, 0, 0], ["Ga", "2d", "1/3", "2/3", 0.4688], ["Ga", "3f", 0.7631, 0, 0.5], ["O", "2d", "1/3", "2/3", 0.8233], ["O", "6g", 0.0773, 0.2122, 0.7702], ["O", "6g", 0.1487, 0.6942, 0.3055]], "relaxed_in": "r²SCAN+U (U = 1.7 eV on Mn)", "starting_structure": "a guess, made by putting other elements into another crystal's structure, and relaxing or resizing it with learned potentials"}, "values": {"largest_longitudinal_e_C_per_m2": 0.36, "largest_longitudinal_d_pC_per_N": 4.1, "largest_shear_d_pC_per_N": 8.2, "size_of_hydrostatic_d_pC_per_N": 0.0, "largest_longitudinal_g_mV_m_per_N": 25.3, "largest_thickness_coupling_k2_percent": 0.4, "largest_shear_thickness_coupling_k2_percent": 1.9, "largest_clamped_film_e31f_C_per_m2": 0.6, "largest_harvesting_figure_GPa": 2.3, "e_C_per_m2": {"e11": -0.36, "e14": 0.14}, "d_pC_per_N": {"d11": -4.1, "d14": 0.7}, "elastic_constants_GPa": {"C11": 203, "C12": 117, "C13": 104, "C33": 263, "C44": 54.4, "C14": -12.6}}, "ground_state": {"method": "r²SCAN+U", "program": "dft", "energy_above_hull_meV_per_atom": 0, "magnetic_order": "antiferromagnetic"}, "notes_on_the_results": {"notes": ["The longitudinal e is largest in size along a, at −0.36 C/m². Of that, +0.23 comes from the electrons with the atoms held, and −0.59 from the atoms' shifts, to which the vibration at 162 cm⁻¹ (64% O, 14% La and 13% Ga, by kinetic energy) gives −0.36.", "A plate's most nearly longitudinal thickness vibration has a coupling k² of up to 0.4%, with the plate's normal along a. Along it, the stiffness against stretching is 203 GPa. A shear thickness vibration's k² is up to 1.9%, with the normal along (x, y, z) = (0.00, −1.00, 0.01). Its motion is along (x, y, z) = (1.00, 0.00, 0.00), with an e of 0.36 C/m² in size and a stiffness at zero field of 43.2 GPa.", "In a film that its substrate holds in the plane, the transverse coefficient e₃₁,f, which is the charge on its faces for a stretch in the plane, is up to 0.60 C/m² in size, with the film's normal along a. With that normal, e₃₁,f is +0.60 C/m² for a stretch along (x, y, z) = (0.00, 0.96, 0.27), against +0.15 for one across that. Of the +0.60, −0.30 comes from the electrons with the atoms held, and +0.90 from the atoms' shifts, to which the vibration at 162 cm⁻¹ (64% O, 14% La and 13% Ga, by kinetic energy) gives +0.51. The harvesting figure e₃₁,f²/ε is up to 2.3 GPa, with the normal along a.", "In size, the largest longitudinal d is 4.1 pC/N, along a. The largest voltage coefficient g of a plate with electrodes on its faces, which is d over the free crystal's permittivity, both along its normal, is 25.3 mV m/N, along a. The largest shear coefficient of any cut is 8.2 pC/N in size, with the field along (x, y, z) = (0.00, −1.00, 0.04), and the shear in a plane that contains the field. The crystal isn't polar, so an equal pressure on all sides gives no polarisation.", "The lowest vibration at Γ, at 21 cm⁻¹, is too near zero to tell whether the crystal would distort.", "A comparison in PBEsol, with a U of 3.9 eV on Mn, on the crystal relaxed again, gave no result. The lowest vibration at Γ has a frequency of 13i cm⁻¹, which is within its error of zero, so the calculation can't tell whether the crystal would distort. That vibration's kinetic energy is 69% O and 25% La. That relaxation, and any run in PBEsol with phonons or Berry phases, count in this record's times, but not in its values."]}, "run_times": {"this_property": ["r²SCAN+U finite-difference Γ-point phonons with their ground state (46 atoms, 36 k-points, spin-polarised): 8.2 min on 16 vCPUs (AMD EPYC).", "r²SCAN+U single point with Berry-phase polarisation, 29 runs (46 atoms, spin-polarised): from 24 s to 2.8 min (both of those: 48 k-points) on 16 vCPUs, summing to 36 min.", "HSE06 single point (46 atoms, 9 k-points, spin-polarised): 74 s on 16 vCPUs (Intel Xeon).", "HSE06 DFPT permittivity and Born charges with their ground state (46 atoms, 9 k-points, further k-points of its own for the field's response, spin-polarised): 11 min on 32 vCPUs (Intel Xeon).", "PBEsol+U single point (46 atoms, 18 k-points, spin-polarised): 29 s on 4 vCPUs (AMD EPYC).", "PBEsol+U single point (46 atoms, 100 k-points, spin-polarised): 25 s on 16 vCPUs (AMD EPYC).", "PBEsol+U relaxation (46 atoms, 18 k-points, spin-polarised, 6 steps): 17 s on 16 vCPUs (AMD EPYC).", "PBEsol+U single point with band energies, 2 runs (46 atoms, 100 k-points, spin-polarised): 60 s (bands at 38 k-points) and 83 s (bands at 35 k-points) on 16 vCPUs (AMD EPYC).", "PBEsol+U DFPT Γ-point phonons, permittivity and Born charges with their ground state (46 atoms, 36 k-points, further k-points of its own for the field's response, spin-polarised): 9.2 min on 16 vCPUs (Intel Xeon).", "Together these used 21 vCPU-hours."]}}